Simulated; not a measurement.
{"formula": "Eu2Fe2Ge2C", "space_group": "C2/m", "property": "band gap", "method": {"name": "HSE06, without phonons or spin–orbit coupling", "program": "dft", "known_error": "In our tests HSE06 closed several narrow gaps, of up to 0.3 eV, and an optical one of 0.75 eV. A zero can also be false where the real crystal has a lower symmetry."}, "notes": ["The remaining notes are on the crystal's structure and ground state.", "r²SCAN puts Eu's filled 4f levels too high, which narrows the gap of a compound of divalent Eu or closes it, and its volume can be 5% too small. It also binds trivalent Eu too weakly, by about 0.6 eV for each Eu atom beyond its usual error, in our test against measurement. r²SCAN puts the magnetic metals Cr, Fe and Co too low in energy beside many of their compounds, so one that has been made can seem unstable, most of all where that element is among its competing phases.", "r²SCAN can give a metal moments that are too large, or that the real one lacks, and can choose the wrong order."], "caution": "The crystal's structure or ground state is in some doubt; see the notes after the results.", "values": {"band_gap_eV": 0.0}, "structure": {"cell": {"a": 11.103, "b": 4.121, "c": 7.15, "beta": 129.24}, "sites": [["Eu", "4i", 0.4405, 0, 0.7056], ["Fe", "4i", 0.1918, 0, 0.0866], ["Ge", "4i", 0.1706, 0, 0.7282], ["C", "2a", 0, 0, 0]], "relaxed_in": "r²SCAN", "starting_structure": "a calculated one from the Open Quantum Materials Database"}, "ground_state": {"method": "r²SCAN", "program": "dft", "energy_above_hull_meV_per_atom": 84, "band_gap_eV": 0.0, "magnetic_order": "ferrimagnetic", "kind_of_order_is_decided_in_this_method": false}, "notes_on_the_results": {"notes": ["It isn't counted as a half-metal in HSE06: the minority spin has a gap of 0.26 eV, but the Fermi level lies at or beyond its upper edge.", "The remaining notes are on the crystal's structure and ground state.", "The magnetic order is undecided, since the lowest states are too close to rank with confidence.", "In its magnetic order, a distortion shifts atoms by up to 0.02 Å, which is averaged out in the structure that is given."]}, "run_times": {"this_property": ["HSE06 single point with band energies, 2 runs (7 atoms, 144 k-points, bands at 9 k-points, spin-polarised): 85 s to 2.2 min each on 16 vCPUs (Intel Xeon).", "PBEsol+U single point, 2 runs (7 atoms, 24 k-points, spin-polarised): 12 to 13 s each on 4 vCPUs (Intel Xeon).", "PBEsol+U search for the lowest filling of the orbitals (7 atoms, 24 k-points, spin-polarised, light settings): 33 s on 4 vCPUs (Intel Xeon).", "Together these used 61 vCPU-minutes."]}}